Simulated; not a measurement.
{"formula": "Tm3Cu4Si4", "space_group": "Immm", "property": "Bader charges", "method": {"name": "r²SCAN, with Bader's analysis of the density", "program": "our DFT code", "known_error": "In our tests on ten compounds of lanthanides with 4f in the core, our DFT code's charge on the lanthanide was 0.03 to 0.08 e higher than VASP's, and no other element's differed by more."}, "notes": ["Sites are numbered by element in the order of the structure's list, and are given only where an element's atoms differ by 0.05 e or more.", "A Bader charge is not an oxidation state: in a salt it's usually smaller, and in an alloy it also counts how the atoms share the space.", "Our own script averages the atoms' charges, and gives any maximum of the density on a bond between two like atoms of a non-metal or metalloid to those atoms.", "Electrons between the atoms, as in an electride, count as an atom's unless the density has a maximum there.", "The remaining notes are on the crystal's structure and ground state.", "Tm is calculated as trivalent, with its 4f electrons held in the core, so their moment and levels are left out. Its PAW file is pslibrary's, regenerated with an added f projector that was set by agreement with VASP."], "values": {"mean_charges_e": {"Tm": 1.58, "Cu": -0.34, "Si": -0.85}, "charges_of_unlike_sites_e": {"Si1": -1.07, "Si2": -0.64}, "mean_basin_volumes_Å3": {"Tm": 14.6, "Cu": 14.0, "Si": 19.3}}, "structure": {"cell": {"a": 4.069, "b": 6.466, "c": 13.468}, "sites": [["Tm", "2a", 0, 0, 0], ["Tm", "4j", 0.5, 0, 0.3705], ["Cu", "8l", 0, 0.3086, 0.3304], ["Si", "4h", 0, 0.1856, 0.5], ["Si", "4i", 0, 0, 0.2162]], "relaxed_in": "r²SCAN", "starting_structure": "a calculated one from the Materials Project"}, "ground_state": {"method": "r²SCAN", "program": "our DFT code", "energy_above_hull_meV_per_atom": 0, "magnetic_order_without_4f_moments": "none"}, "run_times": {"this_property": ["Our DFT code, r²SCAN single point with Bader charges (11 atoms, 480 k-points): 43 s on 4 vCPUs (AMD EPYC)."]}}